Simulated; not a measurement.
{"material": "amorphous Hf₇₆Ta₂₄ oxide", "family": "optical oxide films and glasses", "design": {"base": "Hf", "second": "Ta", "second_percent": 24, "third": null, "third_percent": 0, "fourth": null, "fourth_percent": 0}, "nominal_atomic_percent": {"Hf": 24.36, "O": 67.95, "Ta": 7.69}, "method": "One cell of this glass, which learned potentials quenched from the melt and DFT then relaxed. One cell's values scatter about the glass's. Springs kept the hot anions from pairing. So fast a quench leaves more disorder than a real glass has, and the composition may really crystallise or unmix. VASP then calculated the cells in r²SCAN+rVV10 at one k-point, without spin. A cell counts as relaxed if no force is over 0.15 eV/Å. A learned potential proposes how the ions follow a strain or a field, and directions in which it slides are pinned. That can leave one cell's modulus a fifth too high. The moduli are Voigt's averages, an upper bound. Neighbours are counted within 1.32 times the cation's usual distance to its three nearest anions, and their means are over the cations. The mean bond length averages each kind of bond's median. The formation energy is from the elements' crystals and molecules, whose runs had their own cutoff and k-meshes, with no correction. The electrons' responses are plain r²SCAN's. The spectrum is of independent electrons on a finer mesh, with the empty bands raised by HSE06's shift. Tauc's line is fitted where α is 30,000 to 200,000 per cm, and no gap is given where it ends well below the cells' lowest transitions. The index is at 633 nm, from ε∞ in a finite field, with that spectrum's dispersion.", "check_against_measurements": {"summary": "Against measurements on dense films and bulk glasses of oxides and oxynitrides, this method's mean error, and its root-mean-square error in a change, were: density 1% low and 5% (45 cases); Young's modulus 18% low and 21% (29 cases); index 1% high and 3% (34 cases); dielectric constant κ 3% low and 37% (76 cases); Tauc gap 13% low and 23% (31 cases, and 1 with no value). Over amorphous materials of all sorts, they were 1% high and 2% for 50 bond lengths, and 1% high and 13% for 53 coordination numbers. No formation energy or thermal conductivity was compared.", "properties": {"density": {"bar": "met", "least_change_taken_as_resolved": "12%"}, "Young's modulus": {"bar": "missed, with an error in a change of 21% (23% among films), against a bar of 11% and 64% for predicting no change", "least_change_taken_as_resolved": "26%"}, "refractive index": {"bar": "missed, with an error in a change of 4.1% among films, against a bar of 3.5% and 19% for predicting no change", "least_change_taken_as_resolved": "7%"}, "dielectric constant κ": {"bar": "missed, with an error in a change of 37% (45% among films), against a bar of 15% and 90% for predicting no change", "least_change_taken_as_resolved": "57%"}, "Tauc gap": {"bar": "missed, with an error in a change of 23%, against a bar of 9% and 39% for predicting no change", "least_change_taken_as_resolved": "26%"}, "mean bond length": {"bar": "missed, with an error in a change of 2.7% among films, against a bar of 2% and 22% for predicting no change", "least_change_taken_as_resolved": "4%"}, "mean coordination number": {"bar": "missed, with an error in a change of 13% (15% among films), against a bar of 10% and 69% for predicting no change", "least_change_taken_as_resolved": "17%"}}}, "atoms_in_the_cell": {"Hf": 25, "O": 70, "Ta": 8}, "density_g_per_cm3": 9.348, "youngs_modulus_gpa": 163.295, "mean_coordination": 6.606, "mean_bond_length_angstrom": 2.097, "formation_energy_ev_per_atom": -3.566, "static_dielectric_constant": 22.473, "refractive_index": 2.144, "tauc_gap_ev": 4.846, "bulk_modulus_gpa": 155.191, "shear_modulus_gpa": 61.638, "electronic_dielectric_constant": 4.445, "hse06_gap_between_levels_at_gamma_ev": 4.726, "failures": [], "structure_from_the_learned_potential": {"cubic_cell_side_angstrom": 10.754, "positions_angstrom": {"Hf": [[4.905, 10.246, 5.46], [6.366, 9.926, 2.517], [6.135, 2.346, 10.555], [2.806, 8.964, 2.461], [9.995, 2.384, 6.045], [2.008, 9.288, 10.052], [0.465, 3.903, 10.178], [2.956, 3.643, 1.864], [7.56, 4.06, 8.356], [8.742, 5.628, 0.377], [1.993, 0.796, 4.779], [7.608, 7.605, 4.492], [0.671, 6.685, 1.934], [0.064, 7.069, 8.943], [10.462, 6.549, 5.73], [10.385, 9.929, 6.519], [0.795, 1.014, 1.079], [10.218, 9.918, 3.528], [3.069, 6.126, 9.807], [9.002, 8.933, 0.654], [1.844, 4.324, 6.937], [7.425, 4.267, 4.793], [0.015, 3.97, 3.377], [4.827, 2.73, 6.732], [5.94, 5.166, 1.773]], "O": [[9.93, 10.531, 1.499], [4.551, 9.04, 7.009], [3.641, 5.319, 7.891], [0.379, 8.149, 7.15], [8.51, 5.904, 5.266], [3.594, 2.028, 3.02], [5.6, 0.659, 7.178], [9.54, 8.363, 4.96], [8.633, 10.303, 9.881], [0.983, 9.771, 5.008], [1.98, 2.135, 10.33], [4.159, 9.123, 10.138], [6.059, 4.637, 6.621], [4.877, 3.307, 1.112], [3.423, 4.014, 5.616], [0.76, 8.549, 2.66], [5.694, 3.2, 8.674], [0.983, 0.529, 3.031], [2.294, 7.624, 0.784], [2.094, 7.622, 8.938], [3.447, 10.079, 4.026], [0.565, 0.184, 9.494], [5.299, 0.754, 9.818], [9.469, 7.198, 1.62], [2.3, 10.377, 0.975], [9.859, 4.493, 1.641], [6.04, 8.892, 4.331], [6.77, 6.039, 3.501], [8.213, 9.174, 2.912], [4.818, 6.985, 9.143], [1.094, 0.81, 6.764], [7.873, 2.214, 9.419], [0.091, 8.623, 10.304], [2.997, 10.611, 8.603], [0.965, 2.609, 4.805], [9.302, 4.558, 9.456], [1.874, 4.978, 2.942], [1.804, 6.039, 5.728], [4.533, 6.255, 0.679], [6.944, 9.229, 0.667], [6.28, 1.135, 1.628], [6.764, 7.447, 6.482], [7.133, 4.264, 0.253], [9.448, 0.921, 7.475], [9.638, 0.512, 4.991], [3.736, 1.211, 5.715], [0.426, 2.822, 8.265], [2.382, 4.565, 0.155], [10.15, 2.175, 0.008], [10.698, 4.453, 6.18], [8.776, 7.423, 9.823], [8.229, 3.302, 6.651], [6.436, 8.808, 9.034], [6.97, 6.714, 0.845], [6.913, 5.977, 8.54], [4.352, 4.69, 3.126], [9.117, 3.22, 4.295], [3.034, 2.736, 7.797], [1.076, 2.841, 1.923], [4.534, 6.583, 5.581], [8.609, 9.243, 7.301], [5.998, 0.588, 3.994], [1.228, 5.266, 8.659], [9.351, 6.559, 7.547], [0.209, 5.963, 0.007], [2.967, 7.243, 3.445], [5.853, 2.838, 4.959], [4.824, 8.739, 1.818], [10.625, 5.996, 3.755], [6.862, 3.589, 2.856]], "Ta": [[7.877, 7.767, 8.061], [5.255, 6.256, 7.335], [3.29, 5.726, 4.481], [5.544, 7.919, 0.097], [5.014, 10.116, 8.574], [9.391, 1.067, 9.342], [5.489, 2.226, 3.115], [1.888, 1.422, 8.539]]}}, "structure_relaxed_by_dft": {"cubic_cell_side_angstrom": 10.769, "positions_angstrom": {"Hf": [[4.908, 10.26, 5.463], [6.393, 9.952, 2.518], [6.151, 2.347, 10.575], [2.807, 8.993, 2.466], [9.999, 2.381, 6.039], [2.006, 9.301, 10.048], [0.457, 3.908, 10.231], [2.964, 3.651, 1.869], [7.572, 4.065, 8.372], [8.754, 5.64, 0.378], [1.992, 0.803, 4.78], [7.617, 7.616, 4.506], [0.679, 6.695, 1.937], [0.066, 7.06, 8.962], [10.47, 6.553, 5.732], [10.404, 9.937, 6.536], [0.802, 1.007, 1.082], [10.232, 9.921, 3.531], [3.072, 6.154, 9.85], [9.028, 8.939, 0.65], [1.86, 4.354, 6.961], [7.432, 4.278, 4.801], [0.016, 3.972, 3.373], [4.829, 2.729, 6.742], [5.95, 5.183, 1.775]], "O": [[9.952, 10.538, 1.493], [4.559, 9.042, 7.019], [3.628, 5.351, 7.894], [0.378, 8.165, 7.165], [8.517, 5.914, 5.279], [3.59, 2.028, 3.019], [5.593, 0.656, 7.18], [9.56, 8.366, 4.966], [8.662, 10.288, 9.872], [0.978, 9.786, 5.019], [1.979, 2.14, 10.353], [4.149, 9.109, 10.134], [6.066, 4.63, 6.637], [4.891, 3.316, 1.122], [3.416, 4.024, 5.62], [0.767, 8.554, 2.67], [5.701, 3.204, 8.694], [0.997, 0.509, 3.026], [2.293, 7.632, 0.776], [2.092, 7.629, 8.948], [3.433, 10.084, 4.051], [0.565, 0.181, 9.498], [5.324, 0.744, 9.841], [9.487, 7.2, 1.62], [2.298, 10.377, 0.962], [9.907, 4.494, 1.609], [6.068, 8.925, 4.339], [6.775, 6.055, 3.505], [8.241, 9.189, 2.916], [4.842, 6.952, 9.185], [1.092, 0.835, 6.763], [7.889, 2.224, 9.443], [0.093, 8.629, 10.324], [3.005, 10.642, 8.618], [0.94, 2.602, 4.78], [9.319, 4.576, 9.468], [1.874, 4.986, 2.951], [1.801, 6.059, 5.736], [4.536, 6.286, 0.713], [6.965, 9.238, 0.674], [6.311, 1.145, 1.635], [6.778, 7.456, 6.494], [7.142, 4.27, 0.261], [9.465, 0.929, 7.486], [9.663, 0.516, 4.991], [3.737, 1.219, 5.721], [0.418, 2.82, 8.305], [2.388, 4.574, 0.162], [10.163, 2.162, 0.016], [10.726, 4.455, 6.192], [8.795, 7.424, 9.837], [8.249, 3.312, 6.665], [6.43, 8.806, 9.054], [6.982, 6.722, 0.843], [6.933, 5.983, 8.537], [4.359, 4.693, 3.131], [9.126, 3.25, 4.299], [3.041, 2.751, 7.812], [1.082, 2.846, 1.916], [4.55, 6.57, 5.581], [8.609, 9.261, 7.28], [5.977, 0.592, 3.991], [1.229, 5.271, 8.691], [9.366, 6.585, 7.554], [0.21, 5.976, 0.01], [2.977, 7.255, 3.43], [5.86, 2.84, 4.968], [4.826, 8.795, 1.821], [10.625, 5.993, 3.755], [6.869, 3.604, 2.866]], "Ta": [[7.89, 7.788, 8.077], [5.259, 6.258, 7.353], [3.285, 5.739, 4.482], [5.553, 7.942, 0.11], [5.001, 10.13, 8.587], [9.405, 1.059, 9.357], [5.494, 2.244, 3.12], [1.872, 1.446, 8.544]]}}, "run_times": ["melt and quench on the learned potential PET-MAD-S 1.6 (with VASP's single points, to correct its pressure), 6 runs (100 to 103 atoms): 6,326 to 9,209 s each on 4 vCPUs (AMD EPYC, Intel Xeon).", "r²SCAN+rVV10 relaxation in VASP, 6 runs (100 to 103 atoms): 501 to 1,853 s each on 16 vCPUs (AMD EPYC, Intel Xeon).", "r²SCAN response to a field in VASP, 4 runs (100 to 103 atoms): 961 to 1,873 s each on 16 vCPUs (AMD EPYC, Intel Xeon).", "r²SCAN+rVV10 force constants in VASP, 4 runs (100 to 103 atoms): 586 to 810 s each on 16 vCPUs (AMD EPYC, Intel Xeon).", "r²SCAN+rVV10 elastic constants in VASP, with no result: 1,499 s on 16 vCPUs (AMD EPYC).", "HSE06 levels in VASP, 4 runs (100 to 103 atoms): 308 to 365 s each on 16 vCPUs (AMD EPYC, Intel Xeon).", "r²SCAN optical spectrum in VASP, 4 runs (100 to 103 atoms): 833 to 1,070 s each on 16 vCPUs (AMD EPYC).", "r²SCAN+rVV10 elastic constants in VASP, 5 runs (103 atoms): 929 to 1,603 s each on 16 vCPUs (AMD EPYC, Intel Xeon)."]}